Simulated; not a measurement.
{"formula": "Mo6GaAl", "space_group": "Pm-3", "property": "optical response and colour of a metal", "method": {"name": "r²SCAN", "program": "dft", "known_error": "In our tests on 21 metals, its reflectance near 633 nm missed the measured one by 4 percentage points in the median, but by 19 to 28 in copper, TiN and AuAl₂, and in an earlier test by 38 in VN."}, "notes": ["The spectrum is that of independent particles, without local fields or spin–orbit coupling. The free electrons' damping isn't calculated, but taken as 0.1 eV. The transitions between bands are smeared by 0.1 eV, and their lifetimes, which would smooth peaks and dips, are left out.", "A reflectance is a flat surface's at normal incidence, and the colour is that of its mirror reflection in daylight. They and ε are means over polarisations. The film is free-standing and has that mean ε, and the sunlight is AM1.5G. The sphere is far smaller than the wavelength, and a value for a range is a mean over photon energy.", "The lowest plasmon is taken as the first energy at which ε₁ rises through zero with an ε₂ under 2, or under 5 if that zero is sharp. The strongest peak of energy loss can lie far higher. Over 8 eV ε₁ often grazes zero, so the plasmon can be many eV wide, and another zero could have counted. Its energy hasn't been tested against measurement."], "values": {"unscreened_plasma_energy_of_free_electrons_eV": 4.25, "lowest_plasmon_eV": 21.5, "interband_onset_eV": null, "reflectance_percent": {"450 nm": 57, "550 nm": 59, "633 nm": 58, "650 nm": 58}, "permittivity_at_633_nm": {"ε1": 5.0, "ε2": 31}, "interband_ε2": {"0.5 eV": 53, "0.75 eV": 70, "1 eV": 53, "1.25 eV": 50, "1.5 eV": 39, "2 eV": 31, "3 eV": 26, "5 eV": 12}, "colour_CIELAB": {"L*": 81, "a*": -1, "b*": 2, "C*": 2}, "sunlight_absorbed_by_an_opaque_piece_percent": 38, "daylight_through_a_10_nm_film_percent": 14, "absorption_of_a_small_sphere_in_water_um2_per_um3": {"400 to 700 nm": 9.0, "700 to 1350 nm": 3.3}, "mean_interband_ε2_from_800_to_2500_nm": 54}, "structure": {"cell": {"a": 4.942}, "sites": [["Mo", "6f", 0.2502, 0, 0.5], ["Ga", "1a", 0, 0, 0], ["Al", "1b", 0.5, 0.5, 0.5]], "relaxed_in": "r²SCAN", "starting_structure": "a calculated one from the Open Quantum Materials Database"}, "ground_state": {"method": "r²SCAN", "program": "dft", "energy_above_hull_meV_per_atom": 0, "magnetic_order": "none"}, "notes_on_the_results": {"notes": ["The mean ε₁ first rises through zero at 0.53 eV, but with an ε₂ of 66 that is too damped to count as a plasmon. The lowest zero that is sharp, or has little loss, is the plasmon at 21.50 eV.", "Up to 8 eV, the mean ε₂ of the transitions between bands has a local peak of 70 at 0.8 eV. It is already over 1 at 0.3 eV, the lowest energy that is looked at, so no onset is given. A clear window, in which it stays under 1 just above the plasmon, is looked for only where the plasmon lies under 5 eV.", "The absorption of a small sphere of it in water has no strong, clear peak between 0.5 and 5 eV, but rises to 36 μm² per μm³ by 5 eV. The sphere's plasmon needs ε₁ near −3.5 and a small ε₂."]}, "run_times": {"this_property": ["r²SCAN single point with independent-particle optics (8 atoms, 500 k-points, 121 bands, k·p interpolation between the k-points): 42 s on 4 vCPUs (AMD EPYC)."]}}